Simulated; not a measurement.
{"formula": "CdS", "space_group": "P6_3mc", "property": "point defect", "of": {"defect": "interstitial H"}, "method": {"name": "r²SCAN+rVV10 supercell at one k-point, searched from several starting structures in PBEsol, corrected for its size, and set against HSE06's band edges", "program": "VASP 6.6.1, with our DFT code for the band edges and the permittivity, and pydefect 0.10.1 for the correction", "known_error": "Hydrogen's levels were 0.07 eV from measured ones on average in eight semiconductors; formation energies were 0.5 eV off for Schottky and Frenkel pairs, nearly all in halides, and a like calculation of neutral oxygen vacancies was 0.8 eV off."}, "notes": ["Charges from +1 to −1 were calculated, in a supercell of 56 atoms whose images lie 11.0 Å apart. There, at one mean-value k-point, away from Γ, VASP relaxed 13 defect structures with PBEsol, and then, with r²SCAN+rVV10, the best at each charge that the defect held. A relaxation stops, often at its first step in the second functional, once it is predicted to gain under 4 meV more in the first or 8 meV in the second, and that gain is counted. One that runs out of steps may have up to 50 meV left. The size correction (after Kumagai and Oba) uses a static permittivity of 8.7 to 9.0 by axis.", "H₂ is taken as no richer than at 1000 K and 1 bar, and all else is at 0 K. Steam and hydrogen's other gaseous compounds are counted only as solids at 0 K, so in a crystal that hydrogen reduces easily the true formation energy is higher.", "Only its likeliest places were calculated, so a lower one may have been missed. Only the nearest neighbours are listed, so longer bonds may be left out.", "The remaining notes are on the crystal's structure and ground state.", "A crystal with this formula and space group has been made, but this one began from another, predicted structure, and needn't have the same arrangement of atoms.", "The gap in r²SCAN+rVV10 is typically 20 to 30% too narrow, by our tests."], "structure": {"cell": {"a": 4.141, "c": 13.489}, "sites": [["Cd", "2a", 0, 0, 0], ["Cd", "2b", "1/3", "2/3", 0.2502], ["S", "2a", 0, 0, 0.188], ["S", "2b", "1/3", "2/3", 0.4382]], "relaxed_in": "r²SCAN+rVV10", "starting_structure": "a calculated one from the Alexandria database"}, "values": {"host_band_gap_eV": 2.18, "stable_charges": [1, -1], "transition_levels": [{"charges": "+1/-1", "above_valence_band_eV": 1.95, "below_conduction_band_eV": 0.24}], "formation_energy_with_fermi_level_at_valence_band_top_eV": {"+1": 0.18, "-1": 4.07}, "formation_energy_with_fermi_level_in_mid_gap_eV": 1.28, "growth_for_these_energies": {"favours_the_defect": "most", "chemical_potentials_from_elements_at_0_K_eV": {"H": -0.71}, "in_equilibrium_with": ["H₂ gas at 1000 K and 1 bar"]}}, "ground_state": {"method": "r²SCAN+rVV10", "program": "our DFT code", "energy_above_hull_meV_per_atom": 0, "magnetic_order": "none"}, "notes_on_the_results": {"notes": ["Aligned by the mean electrostatic potential, HSE06's valence-band top lies 0.37 eV below r²SCAN+rVV10's, and its conduction-band bottom 0.26 eV above r²SCAN+rVV10's, whose gap is 1.55 eV with the supercell's settings. Unless it is said below, a deep level stays put while those edges move, so its depth changes by that edge's shift.", "The level (+1/−1) takes more than one electron at once (negative U), and there the charge 0 lies 0.21 eV higher by a hydrogen-like estimate.", "At a charge of +1, it has 1 S at 1.35 Å. At a charge of −1, it has 4 Cd at 2.21 to 2.28 Å."]}, "run_times": {"this_property": ["Our DFT code, r²SCAN single point, 2 runs (8 atoms): 5 s (72 k-points) and 13 s (243 k-points) on 4 vCPUs (AMD EPYC).", "Our DFT code, r²SCAN single point with band energies, 3 runs (8 atoms): from 8 s (72 k-points, bands at 46 k-points) to 10 s (147 k-points, bands at 4 k-points) on 4 vCPUs (AMD EPYC), summing to 27 s.", "Our DFT code, HSE06 single point (8 atoms, 72 k-points): 27 s on 16 vCPUs (AMD EPYC).", "Our DFT code, r²SCAN DFPT Γ-point phonons, permittivity and Born charges with their ground state (8 atoms, 98 k-points, 300-point k-mesh for the density and further k-points of its own for the field's response): 65 s on 16 vCPUs (AMD EPYC).", "pydefect, finite-size charge corrections, 13 runs: 2 to 4 s each on 4 vCPUs, summing to 38 s.", "Its runs, timed or not, include those on the perfect crystal, and any on an element, but not those behind its hull of competing phases."]}}